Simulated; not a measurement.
{"film": "amorphous InGaZnO₄ of low density (4.75 g/cm³)", "defect": "one added H", "method": "Plane-wave PAW DFT in VASP 6.6.1, with the potentials In_d, Ga_d_GW, Zn, O and H, at 450 eV, in a periodic amorphous cell of about 72 metal atoms, made self-consistent at the one k-point (¼, ¼, ¼). Each run begins with a rough one in PBEsol, which in a charged cell gives a BRMIX warning, as it starts from neutral atoms. Every run is a single point at a structure that r²SCAN relaxed in our DFT code, in a cell that a learned potential had quenched. A defect's structure is a minimum from a search about one site. It needn't be the lowest there, nor its charge the stable one. The cell has one defect for about 100 O, and a uniform background cancels any charge. Its O are matched to the perfect film's by the least movement, which also names any vacant site, and a distance from the defect is from the nearest of that site and its H. r²SCAN and LAK are meta-GGAs, and HSE06 is a screened hybrid. A shift is a core electron's binding energy, as XPS sees it, less its element's mean in the perfect cell. An initial-state shift has no hole, and is that of the depth of r²SCAN's 1s level, for the metals too. A shift with the hole comes from the cost in total energy of taking an electron from one atom's O 1s, In 3d, Ga 2p or Zn 2p shell and out of the cell, while the valence electrons relax, without spin, and the atoms and the other core electrons are held. That cost less the 1s level's depth is set against its mean over eight O, or two atoms of that metal, drawn at random from the perfect cell, and the difference is added to the initial-state shift. A defect's cell is aligned with the perfect one on the levels of the half of the atoms that lie furthest from the defect. The atoms described are any hydroxyl's O, the nearest metal to any H on metal and, where electrons are trapped, the nearby metal or pair of metals whose spheres gain most s electrons in r²SCAN. Beside an H, those must also match the metals that hold the electrons in our DFT code. If that leaves no O or no metal, the most changed one is added, which is that within 4 Å whose 1s level the defect moves most, up or down. In, Ga and Zn count as bonded to O within 2.65, 2.35 and 2.5 Å, and to H within 2.45, 2.2 and 2.25, and H to O within 1.3.", "film's_making": "The film is modelled by 8 cubic, periodic and stoichiometric cells of 168 atoms, with no surface and no hydrogen of their own. A learned potential cooled each from a melt, at 10 K/ps from 1,900 to 700 K, in a swollen box that it then released, which left it less dense, with wider voids. r²SCAN relaxed the cells to zero pressure, though a cube keeps a shear stress of about 1 GPa, and aged them: it put a vacancy (neutral, and +2) or a proton at each O, or a hydride beside each metal atom, relaxed, undid that and relaxed again, and kept any form that was over 0.04 eV lower with no O–O or metal–metal bond. A wider search can still find lower ones. A sputtered or ALD film isn't made so, and its structure may differ.", "known_errors": "An initial-state shift can have the wrong sign beside a defect: in our first 450 or so defects, r²SCAN's hole added 0.4 to 1.0 eV at a hydroxyl, and took 0.3 to 1.0 eV from a metal with trapped electrons, 0.2 ± 0.1 from a hydride's metal and 0.1 ± 0.2 from an O beside a vacancy. Beside a charged defect that was alone, with no free carriers, the shifts would be roughly 0.2 eV higher for each positive charge and lower for each negative one, which can be 100% of them, and that isn't added. The few drawn atoms leave the zero of the shifts with a hole unsure by about 0.04 eV, or 8% of a shift of 0.5 eV. In five defects' cells, a cutoff of 600 eV or four k-points moved r²SCAN's shifts by at most 0.01 eV, or 2% of their mean size. Between gases, such shifts were within about 5% of those of PySCF with all electrons, though each metal had only two or three gases. No larger cell was tried, and no second code has repeated a film.", "lab_check": "Against hydroxyls' measured O 1s shifts in eight crystalline hydroxides and oxyhydroxides, r²SCAN's were 14% (0.16 eV) off on average, mostly too small, which passes our bar of 25%. LAK's and HSE06's were 12% off. In amorphous InGaZnO₄, ZnGa₂O₄ and ZnAl₂O₄, seven separations of O 1s from a metal's line, less the same in that metal's own oxide, were 92% (0.23 eV) off in r²SCAN, which misses that bar, though the sources themselves scatter by 0.1 to 0.3 eV. The shifts of metal–metal bonds in GaSe and InSe had the right sign and were 33% too small, but are too few for a test. No shift at a vacancy or a hydride was checked.", "series": "XPS shifts: added H atoms in amorphous InGaZnO₄ of low density (4.75 g/cm³)", "cell": {"name": "cell 5, site 161", "atoms_with_no_defect": "In24 Ga24 Zn24 O96", "side_Å": 13.77, "film's_density_g/cm³": 4.75}, "charge": "+1", "hydrogen_is": "a hydroxyl", "atoms_within_4_Å_of_the_defect_or_described_below,_by_their_numbers_in_this_cell,_xyz_in_Å": "H 168: 0.00 0.00 0.00; O 162: -0.37 0.63 -0.68; O 110: 0.41 -1.35 0.96; Ga 29: -0.90 -0.19 -2.28; Ga 41: -0.46 2.46 -0.19; Zn 49: -1.36 -2.05 0.78; In 11: 2.21 -1.93 0.25; O 155: -1.82 -0.87 2.26; O 161: -1.08 2.49 1.51; O 93: -2.07 -1.54 -1.89; In 9: 0.12 -0.83 3.10; O 109: 1.21 0.95 2.83; O 102: 1.21 3.11 -0.41; O 96: 0.51 -0.49 -3.37; O 99: 2.76 -1.43 -1.65; O 101: 3.48 -0.28 1.04; O 98: -1.76 3.22 -1.21; O 126: -2.13 0.84 -3.18; Ga 24: 3.01 0.84 2.47", "about_this_form": ["This form is a minimum in r²SCAN, but not in HSE06. Relaxing it in HSE06 in our DFT code led to another structure, with a move of 0.9 Å and a formation energy about 0.1 eV lower. All values here, HSE06's included, are at r²SCAN's structure."], "atoms": [{"line": "O 1s of atom 162", "is": "a hydroxyl's O", "neighbours_(and_how_many_O_each_metal_has)": "Ga at 1.87 Å (4 O), Ga at 1.90 Å (4 O); H at 1.000 Å", "from_the_defect_Å": 1.0, "in_the_perfect_film": "Ga at 1.83 Å (4 O), Ga at 1.87 Å (4 O), Zn at 2.06 Å (4 O)", "moved_from_there_Å": 0.41, "initial-state_shift_in_r²SCAN_eV": 1.24, "of_which_the_change_from_the_perfect_film_eV": 1.07, "shift_with_the_hole_eV": {"r²SCAN": 2.01, "LAK": 2.12, "HSE06": 2.07}}, {"line": "Zn 2p of atom 49", "is": "the most changed metal within 4 Å", "neighbours": "O at 1.81, 1.91 and 1.94 Å; nearest metal Zn at 2.97 Å", "from_the_defect_Å": 2.58, "in_the_perfect_film": "O at 1.91, 1.94, 2.05 and 2.06 Å; nearest metal Ga at 3.02 Å", "moved_from_there_Å": 0.88, "initial-state_shift_in_r²SCAN_eV": 0.68, "of_which_the_change_from_the_perfect_film_eV": 0.87, "shift_with_the_hole_eV": {"r²SCAN": 0.59, "LAK": 0.56, "HSE06": 0.6}}], "other_atoms_within_4_Å": {"columns": "the atom (and its neighbours), its distance from the defect in Å, its initial-state shift in r²SCAN, and the change in that from the perfect film, in eV", "rows": ["O 110 (In2Zn) 1.70 0.32 0.70", "Ga 29 (4 O) 2.46 0.31 0.43", "Ga 41 (4 O) 2.51 0.12 0.28", "In 11 (5 O) 2.95 0.36 0.17", "O 155 (InGaZn, was In2GaZn) 3.03 0.31 -0.13", "O 161 (In2Ga) 3.11 0.10 0.37", "O 93 (InGaZn) 3.20 0.32 0.49", "In 9 (5 O) 3.21 0.13 0.09", "O 109 (In2Ga) 3.22 0.12 0.15", "O 102 (InGa2) 3.37 0.27 0.08", "O 96 (Ga2Zn) 3.45 0.30 0.15", "O 99 (InGaZn) 3.52 0.01 0.04", "O 101 (InGa2) 3.64 0.29 0.15", "O 98 (InGa2) 3.86 0.15 0.21", "O 126 (In2GaZn) 3.92 0.29 0.05", "Ga 24 (4 O) 3.98 0.06 0.12"]}, "initial-state_shifts_in_r²SCAN_of_the_cell's_95_O_other_than_a_hydroxyl's": {"mean_change_from_the_perfect_film_of_the_11_within_4_Å_eV": 0.21, "greatest_eV": {"here": 0.93, "at_the_same_sites_in_the_perfect_film": 0.91}, "number_over_+0.8_eV": {"here": 4, "at_the_same_sites_in_the_perfect_film": 2}}, "rough_addition_to_the_shifts_beside_the_defect_if_it_were_alone,_with_no_background_or_free_carriers,_as_a_point_charge_in_the_film's_calculated_static_permittivity_eV": 0.3, "mean_seconds_for_one_hole_on_16_vCPUs,_with_the_last_two_starting_from_r²SCAN's_orbitals": {"the start in PBEsol": 260, "r²SCAN": 398, "LAK": 471, "HSE06": 2215}, "run_times": ["r²SCAN ground state, with core levels and field gradients, in VASP, 2 runs (168 to 169 atoms): 722 to 758 s each on 16 vCPUs (Intel Xeon).", "single points with a core hole in r²SCAN, then LAK, then HSE06, in VASP, 2 runs (169 atoms): 2,737 to 3,954 s each on 16 vCPUs (Intel Xeon).", "LAK ground state, with core levels and field gradients, in VASP (169 atoms): 924 s on 16 vCPUs (Intel Xeon).", "HSE06 ground state, with core levels and field gradients, in VASP (169 atoms): 4,686 s on 16 vCPUs (AMD EPYC)."]}